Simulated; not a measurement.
{"formula": "Ca2Ge", "space_group": "Pnma", "property": "point defect", "of": {"defect": "interstitial Ca"}, "method": {"name": "r²SCAN supercell at one k-point, searched from several starting structures in PBEsol, corrected for its size, and set against HSE06's band edges", "program": "VASP 6.6.1, with our DFT code for the band edges and the permittivity, and pydefect 0.10.1 for the correction", "known_error": "This sort of defect wasn't checked systematically, but donors' levels deeper than 0.1 eV were 0.4 eV from measured ones on average, and anion vacancies' 0.6 eV; formation energies were 0.5 eV off for Schottky and Frenkel pairs, nearly all in halides, and a like calculation of neutral oxygen vacancies was 0.8 eV off."}, "notes": ["Charges from +2 to 0 were calculated, in a supercell of 48 atoms whose images lie 11.8 Å apart. There, at one mean-value k-point, away from Γ, VASP relaxed eight defect structures with PBEsol, and then, with r²SCAN, the best at each charge that the defect held. A relaxation stops, often at its first step in the second functional, once it is predicted to gain under 4 meV more in the first or 8 meV in the second, and that gain is counted. One that runs out of steps may have up to 50 meV left. The size correction (after Kumagai and Oba) uses a static permittivity of 23 to 27 by axis.", "Only its likeliest places were calculated, so a lower one may have been missed. Only the nearest neighbours are listed, so longer bonds may be left out."], "caution": "Some of these results are doubtful; see the notes after them.", "values": {"host_band_gap_eV": 0.74, "stable_charges": [2, 1, 0], "further_charges_may_be_stable": true, "transition_levels": [{"charges": "+2/+1", "above_valence_band_eV": 0.71, "below_conduction_band_eV": 0.03, "kind": "shallow donor"}, {"charges": "+1/0", "above_valence_band_eV": 0.73, "below_conduction_band_eV": 0.01, "kind": "shallow donor"}], "formation_energy_with_fermi_level_at_valence_band_top_eV": {"+2": 1.64, "+1": 2.35, "0": 3.09}, "formation_energy_with_fermi_level_in_mid_gap_eV": 2.38, "growth_for_these_energies": {"favours_the_defect": "most", "chemical_potentials_from_elements_at_0_K_eV": {"Ca": 0.0}, "in_equilibrium_with": ["elemental Ca"]}, "opposite_growth": {"chemical_potentials_from_elements_at_0_K_eV": {"Ca": -0.67}, "in_equilibrium_with": ["solid Ca₅Ge₃ from the Materials Project"], "adds_to_formation_energy_eV": 0.67}}, "structure": {"cell": {"a": 7.654, "b": 4.832, "c": 9.015}, "sites": [["Ca", "4c", 0.0188, 0.25, 0.1768], ["Ca", "4c", 0.1531, 0.25, 0.5757], ["Ge", "4c", 0.2536, 0.25, 0.8966]], "relaxed_in": "r²SCAN", "starting_structure": "a calculated one from the Materials Project"}, "ground_state": {"method": "r²SCAN", "program": "our DFT code", "energy_above_hull_meV_per_atom": 0, "magnetic_order": "none"}, "notes_on_the_results": {"notes": ["Aligned by the mean electrostatic potential, HSE06's valence-band top lies 0.06 eV below r²SCAN's, and its conduction-band bottom 0.08 eV above r²SCAN's, whose gap is 0.60 eV with the supercell's settings. Unless it is said below, a deep level stays put while those edges move, so its depth changes by that edge's shift.", "The level (+2/+1) is shallow: no deeper state of its electron was found by a search that began in PBEsol, and a hydrogen-like model with a calculated band mass of 0.31 free-electron masses binds it by roughly 0.028 eV. The level (+1/0) is shallow: no deeper state of its electron was found by a search that began in PBEsol, and a hydrogen-like model with a calculated band mass of 0.31 free-electron masses binds it by under 0.01 eV.", "At a charge of +2, it has 4 Ca at 2.77 to 3.11 Å and 4 Ge at 2.80 to 3.07 Å.", "No run was made at a negative charge, since the search stops where PBEsol shows no level of the defect's own for more electrons, so such a state isn't ruled out.", "Another form of this crystal is 1 meV per atom lower, so this one may be unstable to a distortion that this supercell can't hold.", "The remaining notes are on the crystal's structure and ground state.", "At its size, the gap in r²SCAN is typically 20 to 40% too narrow, by our tests, and can be under half the real one."]}, "run_times": {"this_property": ["Our DFT code, r²SCAN single point (12 atoms, 45 k-points): 9 s on 4 vCPUs (AMD EPYC).", "Our DFT code, HSE06 single point with band energies (12 atoms, 54 k-points, bands at 3 k-points): 2.9 min on 16 vCPUs (AMD EPYC).", "Our DFT code, r²SCAN single point with band energies (12 atoms, 72 k-points, bands at 4 k-points): 10 s on 4 vCPUs (AMD EPYC).", "Our DFT code, r²SCAN DFPT Γ-point phonons, permittivity and Born charges with their ground state (12 atoms, 120 k-points, further k-points of its own for the field's response): 1.8 min on 16 vCPUs (AMD EPYC).", "pydefect, finite-size charge corrections, 6 runs: 2 s each on 4 vCPUs (AMD EPYC), summing to 12 s.", "Its runs, timed or not, include those on the perfect crystal, and any on an element, but not those behind its hull of competing phases."]}}